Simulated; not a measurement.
{"formula": "Cs5SbS4F2", "space_group": "Amm2", "property": "refractive index and optical absorption", "method": {"name": "r²SCAN+rVV10 by independent particles, moved to HSE06's gap, without excitons, local fields, phonons or spin–orbit coupling", "program": "dft", "known_error": "In our tests on 54 crystals with direct gaps over 1.2 eV, it missed the refractive index measured below the gap by 3% on average, while Abbe numbers were about a quarter too high, and absorption near the edge was often only half the measured."}, "notes": ["If p, d or f levels of Sb form a band edge, spin–orbit coupling mixes them, which can brighten a weak or forbidden transition, though not one that parity forbids, and can shrink the spread between polarisations.", "The onsets share the error of HSE06's gap. In our tests on 150 semiconductors to which it gave 1 to 4 eV, HSE06 missed the measured gap by 0.3 eV on average, and was up to about 1 eV too narrow in ionic ones.", "Coordinates of k are in the reciprocal axes of the conventional cell.", "The remaining notes are on the crystal's structure and ground state.", "The gap in r²SCAN+rVV10 is typically 20 to 30% too narrow, by our tests."], "values": {"refractive_index_at_long_wavelengths": 1.78, "electronic_permittivity": 3.17, "refractive_index_at_589_nm": 1.83, "refractive_index_at_589_nm_by_polarisation": {"along a": 1.84, "along b": 1.82, "along c": 1.84}, "birefringence_at_long_wavelengths": 0.022, "birefringence_at_589_nm": 0.025, "abbe_number": 21, "onset_of_direct_absorption_at_1_per_μm_eV": 3.69, "onset_above_band_gap_eV": 0.32, "onset_of_direct_absorption_at_10_per_μm_eV": 4.08, "direct_absorption_at_589_nm_per_μm": 0, "efficiency_of_an_ideal_solar_cell_0.5_μm_thick_by_direct_absorption_percent": 0.7}, "structure": {"cell": {"a": 9.03, "b": 12.32, "c": 7.836}, "sites": [["Cs", "2a", 0, 0, 0], ["Cs", "8f", 0.2263, 0.1992, 0.3934], ["Sb", "2b", 0.5, 0, 0.8947], ["S", "4c", 0.288, 0, 0.7218], ["S", "4e", 0.5, 0.1503, 0.0766], ["F", "4d", 0, 0.2128, 0.1303]], "relaxed_in": "r²SCAN+rVV10", "starting_structure": "a calculated one from the Alexandria database"}, "ground_state": {"method": "r²SCAN+rVV10", "program": "dft", "energy_above_hull_meV_per_atom": 73, "magnetic_order": "none"}, "notes_on_the_results": {"notes": ["Every transition is moved up by 0.80 eV, which makes the least direct gap 3.37 eV, as in HSE06. That is also its band gap.", "The transition across r²SCAN+rVV10's least direct gap, at the zone-boundary point k = (0, 1, 0), is forbidden or nearly so: its Kane energy 2|p|²/m is under 0.01 eV. The first transition at that point whose mean Kane energy is 1 eV or more lies 2.39 eV higher.", "Direct absorption that is under 1 per μm, but can still matter in a thick piece, begins at the least direct gap of 3.37 eV.", "Some polarisation reaches 1 per μm at 3.61 eV, and at 3.80 eV all of them do, a spread of 0.19 eV. By axis, it is first reached at 3.62 eV along a, 3.80 eV along b and 3.61 eV along c.", "Up to 10 eV, the mean ε₂, smoothed by 0.1 eV, has peaks of 1.7 at 4.3 eV, 5.3 at 6.7 eV and 3.7 at 8.8 eV."]}, "run_times": {"this_property": ["HSE06 single point with band energies (12 atoms, 36 k-points, bands at 3 k-points): 18 s on 16 vCPUs (AMD EPYC).", "r²SCAN+rVV10 single point with independent-particle optics (12 atoms, 48 k-points, 123 bands, k·p interpolation between the k-points): 1.9 min on 4 vCPUs (Intel Xeon).", "r²SCAN+rVV10 single point with independent-particle optics (12 atoms, 48 k-points, 1 k-point for the optics, 30 empty bands): 66 s on 4 vCPUs (Intel Xeon).", "Together these used 17 vCPU-minutes."]}}